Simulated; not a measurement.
{"formula": "C7H9CuIN", "space_group": "C2/c", "property": "Bader charges", "method": {"name": "r²SCAN+rVV10, with Bader's analysis of the density", "program": "our DFT code", "known_error": "In our tests on over 100 crystals, our DFT code's and VASP's mean charges of an element differed by 0.01 e in the median, and by about 0.3 e at most, in perchlorates, where our DFT code's match a calculation with all the electrons."}, "notes": ["Sites are numbered by element in the order of the structure's list, and are given only where an element's atoms differ by 0.05 e or more.", "A Bader charge is not an oxidation state: in a salt it's usually smaller, and in an alloy it also counts how the atoms share the space.", "Our own script averages the atoms' charges, and gives any maximum of the density on a bond between two like atoms of a non-metal or metalloid to those atoms.", "The values leave out spin–orbit coupling.", "The remaining notes are on the crystal's structure and ground state.", "r²SCAN binds monovalent Cu in halides too weakly against divalent Cu and the metal, by 0.3 to 0.5 eV for each Cu atom in our tests against measurement. So it makes the real CuCl, CuBr and CuI unstable, and halides with less Cu too stable.", "r²SCAN+rVV10 puts Cu's and Ag's filled d levels too high, so such a compound's gap is typically 0.6 to 1.1 eV too narrow, and can close."], "structure": {"cell": {"a": 13.51, "b": 15.188, "c": 8.094, "beta": 99.2}, "sites": [["N", "8f", 0.098, 0.1901, 0.0574], ["H", "8f", 0.1124, 0.4047, 0.3417], ["H", "8f", 0.0728, 0.3142, 0.5777], ["H", "8f", 0.0959, 0.2488, 0.2868], ["H", "8f", 0.1046, 0.1425, 0.8204], ["H", "8f", 0.0751, 0.4736, 0.1659], ["H", "8f", 0.1549, 0.4196, 0.8922], ["H", "8f", 0.2013, 0.3393, 0.6372], ["H", "8f", 0.2032, 0.4529, 0.2343], ["H", "8f", 0.1618, 0.2284, 0.6002], ["Cu", "8f", 0.0565, 0.0735, 0.1371], ["C", "8f", 0.1052, 0.2609, 0.1581], ["C", "8f", 0.1106, 0.2013, 0.8978], ["C", "8f", 0.1237, 0.3453, 0.1039], ["C", "8f", 0.1311, 0.2827, 0.8317], ["C", "8f", 0.1287, 0.423, 0.2184], ["C", "8f", 0.1377, 0.3551, 0.938], ["C", "8f", 0.1431, 0.2915, 0.652], ["I", "8f", 0.137, 0.0454, 0.4487]], "relaxed_in": "r²SCAN+rVV10", "starting_structure": "a measured one from the Crystallography Open Database"}, "values": {"mean_charges_e": {"N": -1.33, "H": 0.05, "Cu": 0.46, "C": 0.13, "I": -0.47}, "charges_of_unlike_sites_e": {"H1": 0.02, "H2": 0.02, "H3": 0.07, "H4": 0.08, "H5": 0.02, "H6": 0.06, "H7": 0.04, "H8": 0.05, "H9": 0.04, "C1": 0.51, "C2": 0.52, "C3": 0.0, "C4": 0.01, "C5": -0.02, "C6": -0.05, "C7": -0.04}, "mean_basin_volumes_Å3": {"N": 13.3, "H": 6.8, "Cu": 14.8, "C": 10.1, "I": 42.0}}, "ground_state": {"method": "r²SCAN+rVV10", "program": "our DFT code", "energy_above_hull_meV_per_atom": 143, "magnetic_order": "none"}, "notes_on_the_results": {"notes": ["The remaining notes are on the crystal's structure and ground state.", "Its volume ends 7% smaller than in the measured structure from which it began. The calculation leaves out thermal and zero-point expansion."]}, "run_times": {"this_property": ["Our DFT code, r²SCAN+rVV10 single point with Bader charges (76 atoms, 48 k-points): 63 s on 16 vCPUs (AMD EPYC)."]}}